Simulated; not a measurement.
{"formula": "MgGa2Al6", "space_group": "C2/m", "property": "electric field gradients and quadrupole couplings", "method": {"name": "r²SCAN", "program": "dft", "known_error": "In our tests on 74 crystals, 83 quadrupole couplings of various elements lay typically 10% from the measured ones, and within 25% four times in five, though small ones can be far off."}, "notes": ["The gradients are for atoms at rest. Vzz is the tensor's principal value of largest size. A coupling is the size of eQVzz/h, for the isotope's tabulated quadrupole moment Q (Stone, IAEA, INDC(NDS)-0833, 2021). A site's number counts its element's sites in the structure's order."], "caution": "Some of these results are doubtful; see the notes after them.", "values": {"sites": {"Mg": {"Vzz_1e21_V_per_m2": -0.49, "asymmetry": 0.06, "isotope": "25Mg", "quadrupole_coupling_size_MHz": 2.35, "highest_NQR_line_MHz": 0.706}, "Ga": {"Vzz_1e21_V_per_m2": 2.24, "asymmetry": 0.04, "isotope": "69Ga", "quadrupole_coupling_size_MHz": 9.25, "highest_NQR_line_MHz": 4.62}, "Al1": {"Vzz_1e21_V_per_m2": 0.38, "asymmetry": 0.87, "Vzz_axis": "along b", "isotope": "27Al", "quadrupole_coupling_size_MHz": 1.34, "highest_NQR_line_MHz": 0.363}, "Al2": {"Vzz_1e21_V_per_m2": -0.34, "asymmetry": 0.59, "Vzz_axis": "at 57° to its shortest bond (to Ga)", "isotope": "27Al", "quadrupole_coupling_size_MHz": 1.2, "highest_NQR_line_MHz": 0.34}, "Al3": {"Vzz_1e21_V_per_m2": -0.55, "asymmetry": 0.51, "Vzz_axis": "along b", "isotope": "27Al", "quadrupole_coupling_size_MHz": 1.96, "highest_NQR_line_MHz": 0.561}}}, "structure": {"cell": {"a": 12.369, "b": 4.033, "c": 6.378, "beta": 109.34}, "sites": [["Mg", "2a", 0, 0, 0], ["Ga", "4i", 0.4422, 0, 0.6685], ["Al", "4i", 0.1123, 0, 0.6587], ["Al", "4i", 0.2263, 0, 0.3347], ["Al", "4i", 0.3277, 0, 0.9992]], "relaxed_in": "r²SCAN", "starting_structure": "a calculated one from the Alexandria database"}, "ground_state": {"method": "r²SCAN", "program": "dft", "energy_above_hull_meV_per_atom": 79, "magnetic_order": "none"}, "notes_on_the_results": {"notes": ["At Al1, a coarser mesh of k-points changes the gradient by 5%.", "At Al2, a coarser mesh of k-points changes the gradient by 7%.", "At Al3, a coarser mesh of k-points changes the gradient by 5%.", "By Löwdin's projections, Al1's p orbital along the axis of Vzz holds 0.64 electrons, and the two across it 0.70 each on average; Al2's p orbital along the axis of Vzz holds 0.70 electrons, and the two across it 0.69 each on average; Al3's p orbital along the axis of Vzz holds 0.75 electrons, and the two across it 0.70 each on average. These counts move charge from anions to cations, so they compare only between sites with like neighbours, and to about 0.03 electron. In our tests an imbalance of under 0.2 electron followed the gradient poorly.", "At Mg and Ga, a coarser mesh of k-points may change the gradient by up to a quarter, or by 0.04 × 10²¹ V/m² where it is small.", "Where the asymmetry is near 1, Vzz's sign and axis say little."]}, "run_times": {"this_property": ["r²SCAN single point with electric field gradients, 2 runs (9 atoms): 11 s (1,280 k-points) and 17 s (2,640 k-points) on 16 vCPUs (AMD EPYC).", "r²SCAN single point (9 atoms, 648 k-points): 9 s on 16 vCPUs (AMD EPYC).", "Together these used 9.9 vCPU-minutes."]}}